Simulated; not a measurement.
{"formula": "Bi2In4S9", "space_group": "P-3c1", "property": "point defect", "of": {"defect": "Mg on In's site", "site": ["In", "4d", "1/3", "2/3", 0.3154]}, "method": {"name": "HSE06 supercell at one k-point, with the atoms held where r²SCAN left them after a search in PBEsol, and corrected for its size", "program": "VASP 6.6.1, with our DFT code for the band gap and the permittivities, and pydefect 0.10.1 for the correction"}, "notes": ["Charges from +1 to −1 were calculated, in a supercell of 90 atoms whose images lie 11.7 Å apart. There, at one mean-value k-point, away from Γ, VASP relaxed eleven defect structures with PBEsol, and then, with r²SCAN, the best at each charge that the defect held. A relaxation stops, often at its first step in the second functional, once it is predicted to gain under 4 meV more in the first or 8 meV in the second, and that gain is counted. One that runs out of steps may have up to 50 meV left. The size correction (after Kumagai and Oba) uses a static permittivity of 25 to 29 by axis. Of two sites it is on the one that is lowest at a charge of −1, by 0.12 eV in PBEsol. Its other charges were started only there, and on another site its levels may differ.", "This Mg has no valence electron left to give once the defect's charge is −1, so at +1 the further holes are on the host's atoms. Only the nearest neighbours are listed, so longer bonds may be left out.", "The remaining notes are on the crystal's structure and ground state.", "Without spin–orbit coupling, the gap in r²SCAN of a compound of Pb, Bi or Po can be far wider than the real one, as it is in PbTe and Bi₂Te₃.", "With spin–orbit coupling a gap in r²SCAN is usually too narrow, so it needn't be nearer the real one than the gap without."], "caution": "Some of these results are doubtful; see the notes after them.", "structure": {"cell": {"a": 6.765, "c": 18.208}, "sites": [["Bi", "4c", 0, 0, 0.146], ["In", "4d", "1/3", "2/3", 0.0199], ["In", "4d", "1/3", "2/3", 0.3154], ["S", "6f", 0.32, 0, 0.25], ["S", "12g", 0.0343, 0.3829, 0.919]], "relaxed_in": "r²SCAN", "starting_structure": "a calculated one from the Alexandria database"}, "values": {"host_band_gap_eV": 1.95, "stable_charges": null, "transition_levels": [{"charges": "+1/-1", "above_valence_band_eV": null, "below_conduction_band_eV": null}]}, "ground_state": {"method": "r²SCAN", "program": "our DFT code", "energy_above_hull_meV_per_atom": 54, "magnetic_order": "none"}, "notes_on_the_results": {"notes": ["VASP then ran HSE06 on two of the defect's structures and on the perfect cell, with the atoms held. Those are the states that were stable in r²SCAN or might become so, and the hybrid hasn't tested any other charge. The valence-band top is the perfect cell's highest level, moved by r²SCAN's step from its k-point to the true top, and the gap of 2.0 eV is HSE06's by our DFT code. These values leave out spin–orbit coupling, which narrows the ground state's gap by 0.22 eV.", "As the Fermi level rises through the gap, the defect's charge seems to go from +1 to −1. (+1/−1) isn't settled: at a charge of 0, the search for a trapped hole found only one that has at most a quarter of its orbital on any one atom, and whose depth this method can't give. Whatever that state's energy, the charges +1 and −1 cross 0.26 eV above the valence-band top and 1.69 eV below the conduction-band bottom, so the acceptor level is at least that deep. The charge of +1 may not be stable at all, since the state at a charge of 0 may lie lower.", "Counting from the valence-band top, the study from r²SCAN's energies, in the same gap, has (+1/−1) unsettled at 0.12 eV.", "At a charge of −1, it has 6 S at 2.58 to 2.70 Å, where In had 6 S at 2.59 to 2.73 Å. At a charge of +1, it has 6 S at 2.47 to 2.69 Å, where In had 6 S at 2.59 to 2.73 Å, and lies 0.5 Å off the site, and one S atom has moved 1.3 Å off its site, and two S have formed a bond of 2.08 Å.", "The remaining notes are on the crystal's structure and ground state.", "Another structure of this formula, a measured one (COD 2107395) in space group P2_1/m, lies 48 meV per atom below the crystal.", "The ground state's band edges weren't searched for again with spin–orbit coupling, so its gap with that may be too wide."], "on_the_method": {"known_error": "Only two deep acceptors' levels were checked, which were 0.06 and 0.13 eV deeper than measured."}}, "run_times": {"this_property": ["Our DFT code, r²SCAN single point (30 atoms, 36 k-points): 20 s on 4 vCPUs (AMD EPYC).", "Our DFT code, HSE06 single point with band energies (30 atoms, 36 k-points, bands at 2 k-points): 3.6 min on 32 vCPUs (AMD EPYC).", "Our DFT code, r²SCAN single point with band energies (30 atoms, 36 k-points, bands at 4 k-points): 18 s on 16 vCPUs (AMD EPYC).", "Our DFT code, r²SCAN DFPT Γ-point phonons, permittivity and Born charges with their ground state (30 atoms, 36 k-points, further k-points of its own for the field's response): 2.3 min on 16 vCPUs (AMD EPYC).", "pydefect, finite-size charge corrections, 19 runs: 2 to 6 s each on 4 vCPUs (AMD EPYC), summing to 55 s.", "Its runs, timed or not, include those on the perfect crystal, and the semilocal search for the defect's structures."]}}